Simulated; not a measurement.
{"property": "charge levels of a point defect", "host": "zinc-blende ZnTe", "formula": "ZnTe", "space_group": "F-43m", "defect": "Cl on a site of Te", "symbol": "Cl_Te", "method": "The defects' values and the gaps are calculated by DFT, and not measured. The main ones are the hybrid HSE06's, with r²SCAN's beside them where those were obtained. The program is the DFT code, a plane-wave PAW code, at 420 eV, with one mean-value k-point in each supercell. In every functional the cell is held at r²SCAN's lattice, and the host's sites and the distances between them are r²SCAN's. At each charge r²SCAN relaxed many starts in the small cell (sites, bonds made or broken, spins and random moves), and the best of those in the main cell. HSE06 then relaxed the best few at the charges that might be stable, with further starts where a carrier might settle on one atom. Charged cells have Kumagai and Oba's correction (Phys. Rev. B 89, 195205), by our own code, with the static permittivity. Band edges are the perfect crystal's in the same functional, a hybrid's from a coarse mesh plus r²SCAN's change to a fine one, and they aren't shifted to the measured gap. As a check of the size, r²SCAN's lowest structures were relaxed again in the large cell. There is no spin–orbit coupling, dispersion term or vibrational energy. Each run's spin is collinear and fixed. Open shells with no net spin were tried only on dangling bonds in a covalent crystal, or where some moments had turned over by themselves. Holes on separate anions were mostly tried only with parallel spins, so their net spin is undecided.", "known_error": "Against 60 measured levels of pairs, most of them in Si and none a deep one in an oxide, this method's HSE06 missed by 0.09 eV on average and by at most 0.42, so close levels or spins may be in the wrong order, and 14 of the 60 came out metastable or at or beyond a band's edge. Against 18 measured binding energies HSE06 missed by 0.21 eV on average and by at most 0.74, nearly always binding too strongly. Other functionals' values weren't checked against measurements. Levels in wide-gap oxides and nitrides are probably less sure, since they move with the share of exact exchange. The large cell moved about 95% of r²SCAN's levels and bindings by 0.09 eV or less, though it tends to move a layered host's further. Searching 61 defects again, with three times the random moves, found a lower state in HSE06 for 5 of them, by 0.2 to 0.5 eV, and at 7 of 183 stable charges.", "definitions": "Each charge has the lowest sites, shape and spin that were found for it, so a level may join states on unlike sites. Levels are thermodynamic. Stable charges, structures and unlabelled values are HSE06's. A level at or just beyond an edge is of a localised state, and may lie inside the real gap, above all where HSE06's is too narrow. Another functional's values are for the same charges, from its own valence band, and may lie outside its own gap. They're left out where no such state was obtained in it, or its lowest isn't counted. A state isn't counted if a carrier has over 30% of its weight spread on the far half of the atoms, so shallow, hydrogen-like levels are missing, and such a donor or acceptor shows as charged across the gap. Nor is one in which the host breaks down at an extreme charge, by joining its anions with more holes than the parts bring or by further atoms leaving their sites, though most that have a milder charge's shape do count, as do most pairs with v_O at +2. Such states weren't searched in full. A state's energy is its cell's less the perfect cell's, with its electrons exchanged at the valence band's top and no reservoir for its atoms. Its nearest atoms are in Å from its middle. An atom's moment is the spin in its share of the cell, which can be a neighbour's dangling bond's. A small v is a vacancy.", "notes_with_values_in_HSE06_unless_they_name_another_method": ["Some of these results are doubtful; see the notes after them."], "band_gap_eV": {"HSE06": 2.24, "r2SCAN": 1.79}, "stable_charges_in_HSE06": [1, -1], "charge_transition_levels": [{"transition": "(+1/-1)", "above_valence_band_eV": {"HSE06": 1.8, "r2SCAN": 1.45, "r2SCAN_in_the_large_cell": 1.44}, "below_conduction_band_in_HSE06_eV": 0.44}], "levels_of_metastable_charges_between": [{"transition": "(0/-1)", "above_valence_band_eV": {"HSE06": 1.27, "r2SCAN": 0.93, "r2SCAN_in_the_large_cell": 0.92}, "below_conduction_band_in_HSE06_eV": 0.96}], "states": [{"method": "HSE06", "charge": 1, "stable_for_fermi_levels_eV": [0.0, 1.8], "net_spin_μB": 0, "structure": "One Cl lies on a 4-fold site of Te, with 3 Zn at 2.59 to 2.61 Å.", "energy_eV": {"HSE06": 5903.228}, "of_which_Kumagai_Oba_correction_eV": 0.067, "nearest_atoms": ["Cl 0.00 0.00 0.00", "Zn 1.64 -1.42 1.42", "Zn -1.43 1.65 1.42", "Zn -1.43 -1.43 -1.65", "Zn 1.93 1.93 -1.93"]}, {"method": "HSE06", "charge": 0, "stable_for_fermi_levels_eV": null, "net_spin_μB": 1, "structure": "One Cl lies 0.63 Å from a 4-fold site of Te, with 4 Zn at 2.54 to 3.10 Å. Its largest moments, in μB, are 0.44 on Zn.", "energy_eV": {"HSE06": 5905.554}, "of_which_Kumagai_Oba_correction_eV": 0}, {"method": "HSE06", "charge": -1, "stable_for_fermi_levels_eV": [1.8, 2.24], "net_spin_μB": 0, "structure": "One Zn lies between the sites, with 1 Zn at 2.41 Å, 2 Te at 2.76 Å and 1 Cl at 2.89 Å. One Cl lies 0.94 Å from a 4-fold site of Te, with 3 Zn at 2.38 to 2.89 Å. A 4-fold site of Zn is empty, 1.47 Å from the Zn and 3.11 Å from the Cl. Those two atoms are 2.89 Å apart.", "energy_eV": {"HSE06": 5906.826}, "of_which_Kumagai_Oba_correction_eV": 0.141, "nearest_atoms": ["Zn -1.08 -0.21 -0.21", "Cl 1.76 -0.57 -0.58", "Zn 2.62 -2.27 0.85", "Zn 2.62 0.86 -2.27", "Zn -0.97 -1.92 -1.92", "Te 0.75 2.17 2.17", "Te -2.19 2.25 -0.75", "Te -2.20 -0.75 2.26", "Zn -3.76 0.85 -2.33", "Zn -3.76 -2.33 0.85"]}], "search": {"charges_tried": [-3, -2, -1, 0, 1, 2, 3], "r2SCAN_relaxations_in_the_small_cell": 374, "r2SCAN_relaxations_in_the_main_cell": 34, "HSE06_relaxations": 10}, "host_crystal": {"lattice": "relaxed in r²SCAN", "primitive_cell_Å": ["3.0569 -3.0569 0.0000", "-3.0569 0.0000 -3.0569", "3.0569 3.0569 0.0000"], "atoms_Å": ["Zn 0.0000 0.0000 0.0000", "Te 1.5284 -1.5284 -1.5284"], "static_permittivity_in_r2SCAN_xx_yy_zz": [10.5, 10.5, 10.5], "supercells": {"small": {"atoms": 64, "nearest_image_Å": 12.2}, "main": {"atoms": 216, "nearest_image_Å": 18.3, "matrix": [[-3, -6, -3], [-3, 0, 3], [-3, 0, -3]], "k_point": [0.23, -0.23, -0.25]}, "large": {"atoms": 384, "nearest_image_Å": 24.5}}}, "notes_on_the_results": {"notes_with_values_in_HSE06_unless_they_name_another_method": ["Cl_Te(-1) has more of the host's atoms off their sites than at +1, so its further carriers may be held by the rearranged host as much as by the defect."]}, "run_times": ["search of many r²SCAN relaxations, four at a time, in the small cell, 7 runs (64 atoms): 1,032 to 4,032 s each on 16 vCPUs (AMD EPYC).", "r²SCAN relaxation, in the main cell, 34 runs: 6 to 17 s each on one H100.", "r²SCAN relaxation, in the main cell: 267 s on 16 vCPUs (AMD EPYC).", "HSE06 band edges, in the primitive cell (2 atoms): 12 s on 32 vCPUs (AMD EPYC).", "r²SCAN band edges, in the primitive cell, 2 runs (2 atoms): 6 to 27 s each on 32 vCPUs (AMD EPYC).", "HSE06 relaxation, in the main cell, 11 runs: 19 to 83 s each on one H100.", "r²SCAN relaxation, in the large cell, 4 runs: 12 to 32 s each on one H100."]}